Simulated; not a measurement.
{"formula": "Sr2AuZn3", "space_group": "Fmmm", "property": "orbital make-up of the electronic states", "method": {"name": "r²SCAN, with Löwdin's projections of the states", "program": "our DFT code", "known_error": "In our tests on 61 crystals, our DFT code and VASP agreed within 0.05 eV on a centre and 1 point on a share nine times in ten, but another choice of orbitals often changes a share by 10 to 60% of itself, and typically moves a centre by 0.1 eV, or by 0.3 for an early metal's d and 0.7 for a metal's p."}, "notes": ["Our DFT code projects the states on free atoms' orbitals, made orthogonal by Löwdin's method, and our own script averages over energy, so counts and shares are approximate.", "A shell's centre is the mean energy of the middle 80% of its filled states, over all its element's atoms, and its marks are the means around their 10% and 90% points. Its count includes its share of the bonds, so a formally empty shell has one too.", "In our tests against measurement (in arXiv:1505.05245 and arXiv:2007.11150), r²SCAN put the d states of Zn and Cd 1.6 to 3.2 eV too high.", "Energies are from the Fermi level, and states are counted down to −12 eV, or −17 for Zn 3d. A shell may have gaps between its marks, so its centre is a mean and needn't be a level. Weight in a distant band can pull a mark far out, and the centre too.", "Densities of states are of both spins, and are converged to about 5%, except beside narrow peaks and in dips. Those at the Fermi level are averaged over about 0.1 eV, so beside a steep edge they take in its tail.", "The empty d shell of Sr is projected on for the shares, and not for the counts.", "The d shell of Sr is wide enough to take in part of the neighbours' states, so its weight at the Fermi level can be too high.", "These states are calculated without spin–orbit coupling, which would split Au 5d."], "caution": "Some of these results are doubtful; see the notes after them.", "values": {"filled_shells": {"Au 5d": {"electrons_per_atom": 9.8, "centre_eV": -4.7, "lower_mark_eV": -5.6, "upper_mark_eV": -4.2}, "Zn 3d": {"electrons_per_atom": 10.0, "centre_eV": -7.44, "lower_mark_eV": -7.7, "upper_mark_eV": -7.1}}, "states_at_the_fermi_level_per_eV_per_atom": 0.59, "mean_states_per_eV_per_atom_in_ranges_from_the_fermi_level": {"−1.5 to 0 eV": 0.41, "−0.3 to 0 eV": 0.57, "0 to 0.3 eV": 0.59, "0 to 1.5 eV": 0.62}, "shares_at_the_fermi_level_percent": {"Sr 4d": 43, "Au 5d": 1, "the rest": 55}, "states_at_the_fermi_level_per_eV_per_atom_of_its_element": {"Sr 4d": 0.77, "Au 5d": 0.047, "Zn 3d": 0.006}}, "structure": {"cell": {"a": 8.562, "b": 9.041, "c": 15.531}, "sites": [["Sr", "8f", 0.25, 0.25, 0.25], ["Sr", "8g", 0.243, 0, 0], ["Au", "8i", 0, 0, 0.1667], ["Zn", "8i", 0, 0, 0.3355], ["Zn", "16m", 0, 0.2463, 0.4173]], "relaxed_in": "r²SCAN", "starting_structure": "a calculated one from the Alexandria database"}, "ground_state": {"method": "r²SCAN", "program": "our DFT code", "energy_above_hull_meV_per_atom": 14, "magnetic_order": "none"}, "notes_on_the_results": {"notes": ["Within 1.5 eV of the Fermi level the density of states, per eV and atom and averaged over about 0.1 eV, is highest (0.71) at +0.40 eV. Within 1.5 eV of the Fermi level it is lowest (0.21) at −1.40 eV.", "The rest of the states lies in shells that aren't named, such as most elements' outer s, or in no orbital, as between the atoms. At the Fermi level it is so large that the named shells are a poor description. Most metals' empty p shells aren't projected on, so their neighbours' counts and shares take in part of that weight."]}, "run_times": {"this_property": ["Our DFT code, r²SCAN single point with density of states, 2 runs (12 atoms, 6×6×6 k-mesh, 12×12×12 k-mesh for the density of states): 49 to 51 s each on 16 vCPUs (AMD EPYC).", "Of these, the runs added for the analysis of the shells (methods run: r²SCAN) used 13 vCPU-minutes.", "Of these, the runs added for the analysis of the Fermi level (methods run: r²SCAN) used 14 vCPU-minutes.", "A calculation may also rest on runs that weren't added for it."]}}